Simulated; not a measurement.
{"fragment": "cyclo[CH2CH2CH2CH2CH2CH]", "formula": "C6H11", "face": "Pt(111)", "about": "Part of a network of reactions for the thermal atomic layer deposition of Pt on itself. The slab was cut from the crystal at rev-vdW-DF2's lattice (a = 3.954 Å), and is 6.8 Å thick, with its lowest 50% of atoms held. In rev-vdW-DF2's tests of this slab with Cl, CO and an adatom, a finer k-mesh than the energies' moved an energy of adsorption by up to 0.02 eV (1.5%), a wider cell (where the site was the same) by 0.03 eV (1.7%), and more held layers by 0.04 eV (2.7%), where the percentages are of those energies' mean size.", "method": "Plane-wave PAW DFT. rev-vdW-DF2 made the structures and vibrations, from starts that learned potentials proposed, and r²SCAN+rVV10, optB88-vdW and RPBE are single points on those structures. optB88-vdW is close kin to rev-vdW-DF2, so their agreement shows little, and RPBE has no dispersion, so it binds large fragments too weakly. A star marks what is adsorbed. Each fragment is alone in its cell on a clean face, where a film that grows is crowded and rough. Energies are electronic, with no zero-point energy unless they say so. The slab is Pt76, with its lowest 38 atoms held, in a cell of 1.29 nm² by 25 Å, with a dipole correction. Its k-mesh is 2×2 shifted for structures and 3×3 shifted for energies, which are extrapolated from a Gaussian smearing of 0.2 eV. Each energy had a search for lower electronic states. rev-vdW-DF2's also tested for a magnet, and the other methods have spin only where it found one. Free molecules and solids were relaxed in rev-vdW-DF2 too, in cells and meshes of their own, and each method has one cutoff for them and the slab. Atoms count as bonded within 1.22 times the sum of their covalent radii plus 0.1 Å, and hollows of different stacking aren't told apart. Wavenumbers are with the slab held still, so by the reduced mass the stretch of a bond to one of its atoms is too low, by up to about half where that atom is much the lighter.", "search": "The learned potential PET-MAD relaxed 112 starts, which were made by docking it at random sites. It then tried 96 changes to the lowest. Another learned potential relaxed 144 more starts. DFT relaxed 3 of the proposed structures.", "known_errors": ["Against 9 binding energies of H, O and small molecules on Ru, Rh and Ir, derived from measurements, the mean absolute error was 0.33 eV (29% of the mean size) in rev-vdW-DF2, 0.49 (43%) in r²SCAN+rVV10, 0.33 (29%) in optB88-vdW and 0.29 (25%) in RPBE. In rev-vdW-DF2, all of them were too strong. RPBE's error is mostly that of NH₃ and two alkanes, which it binds too weakly or not at all. In rev-vdW-DF2, 7 differences between them of over 0.2 eV (0.61 on average) were 25% off, and 100% had the right sign. So rev-vdW-DF2 missed our pass mark (0.2 eV and 25%, with differences under 50% off and 85% right in sign). Trends between faces are barely tested. No measured case had a halogen, a precursor or a large ligand, or was on Mo or a compound.", "A random 75 early fragments were searched again, about three times as hard and from another seed. In rev-vdW-DF2 that found a state over 0.1 eV lower (3% of a mean formation energy) in 6 of them, by at most 0.8 eV. The larger ones among them had had about 50 to 65 starts on PET-MAD, where later ones have 112."], "first_starts_that_became_something_else_on_PET-MAD": {"cyclo[CH2CH2CH2CH2CHCH]* + H*": 7}, "formation_energy_eV": {"reaction": "6 CH4(g) → cyclo[CH2CH2CH2CH2CH2CH]* + 6.5 H2(g)", "rev-vdW-DF2": 3.41, "r²SCAN+rVV10": 3.73, "optB88-vdW": 3.35, "RPBE": 5.62, "range": "2.27 eV, 56% of their mean size (0.38 eV without RPBE)", "signs": "agree"}, "in_rev-vdW-DF2": {"bonded": "C to 1 Pt", "bonds_to_the_slab_Å": {"C1–Pt(s)": [2.12]}, "own_bonds_Å": {"C1–C3": 1.52, "C3–C6": 1.52, "C6–C9": 1.53, "C9–C12": 1.53, "C1–C15": 1.52, "C12–C15": 1.52}, "bader_charge_e": 0.15, "bader_charges_e": {"C1": -0.04, "C3": 0.03, "C6": 0.03, "C9": 0.05, "C12": 0.03, "C15": 0.03}, "work_function_eV": {"clean": 5.95, "with_it": 5.13}, "d_band_centre_of_the_bonded_atoms_when_clean_eV": -2.18, "largest_move_of_a_slab_atom_Å": 0.24, "wavenumbers_cm-1": "54 62 77 121 184 217 302 345 428 447 460 601 734 786 809 849 850 869 954 1008 1016 1029 1050 1088 1096 1099 1187 1220 1226 1251 1286 1297 1301 1330 1332 1367 1372 1380 1390 1426 2589 2601 2842 2848 2871 2876 2902 2922 2964 2969 2971", "poses_and_their_eV_above_it_on_the_structures_mesh": [["C to 1 Pt", 0.0], ["C to 1 Pt", 0.08]], "structure_Å": "C1 0.00 0.00 2.35; H2 -0.66 0.88 2.42; C3 -0.67 -1.20 3.01; H4 -1.60 -1.47 2.48; H5 -1.00 -0.86 4.02; C6 0.23 -2.41 3.18; H7 0.46 -2.84 2.17; H8 -0.29 -3.22 3.72; C9 1.55 -2.06 3.87; H10 2.21 -2.95 3.90; H11 1.35 -1.79 4.92; C12 2.25 -0.90 3.18; H13 3.18 -0.62 3.70; H14 2.60 -1.24 2.16; C15 1.34 0.31 3.01; H16 1.11 0.72 4.01; H17 1.86 1.13 2.47; Pt(s) 0.11 -0.16 0.24"}, "run_times": ["a search for a fragment's poses with the learned potential PET-MAD (93 atoms): 494 s on 16 vCPUs (AMD EPYC).", "relaxations with a learned potential, and not DFT (93 atoms): 18 s on one shared H100.", "rev-vdW-DF2 relaxation of a slab, 4 runs (76 to 93 atoms): 85 to 1,023 s each on 16 vCPUs (AMD EPYC, Intel Xeon).", "rev-vdW-DF2 single point on a slab, with a search for lower electronic states, 3 runs (76 to 93 atoms): 26 to 1,511 s each on 16 vCPUs (AMD EPYC, Intel Xeon).", "r²SCAN+rVV10 single point on a slab, with a search for lower electronic states, 2 runs (76 to 93 atoms): 201 to 302 s each on 16 vCPUs (AMD EPYC, Intel Xeon).", "optB88-vdW single point on a slab, with a search for lower electronic states, 2 runs (76 to 93 atoms): 106 to 156 s each on 16 vCPUs (AMD EPYC, Intel Xeon).", "RPBE single point on a slab, with a search for lower electronic states, 2 runs (76 to 93 atoms): 74 to 88 s each on 16 vCPUs (AMD EPYC, Intel Xeon).", "rev-vdW-DF2 force constants of an adsorbate by finite differences in the DFT code, 3 runs (93 atoms): 1,393 to 2,783 s each on 16 vCPUs (AMD EPYC, Intel Xeon)."]}